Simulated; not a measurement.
{"formula": "NaAg3S2", "space_group": "Fd-3m", "property": "phonon spectrum", "method": {"name": "harmonic phonons by finite displacements in r²SCAN", "program": "The DFT code for the forces and phonopy 4.13 for the interpolation, with our own scripts for the force constants and sums", "known_error": "In our tests of r²SCAN on insulators without moments, the highest optical frequency at Γ, without any longitudinal shift, was typically 1.3% from the measured one (91 crystals) and the entropy at 298 K 1.2% (62), with nine in ten within about 6 and 4%, but one soft polar mode was 30% too low."}, "notes": ["The force constants are from frozen waves at 3 distinct wavevectors, on a superlattice that is at least 17 Å across.", "The LO–TO splitting is from Born charges and ε∞ found by perturbation theory with r²SCAN.", "The optical frequencies at Γ are without the shift of the longitudinal modes.", "The sums over the modes are given whether or not the crystal survives to each temperature, and leave out anharmonicity and thermal expansion.", "An instability between the calculated wavevectors could be missed, as could a weak one to a uniform strain.", "The Debye temperature is that of a Debye spectrum with the same mean frequency, and can lie far from the usual one, which rests on the sound waves.", "The dispersion's lines are in the reciprocal axes of the conventional cell, and run from Γ up to the wave that doubles the primitive cell. A point with * is interpolated, which is least sure for the lowest branches, and can make a real mode imaginary. At ζ = 0 the longitudinal modes have their shift for that direction.", "The remaining notes are on the crystal's structure and ground state.", "r²SCAN puts Cu's and Ag's filled d levels too high, so such a compound's gap is typically 0.6 to 1.1 eV too narrow, and can close."], "caution": "Some of these results are doubtful; see the notes after them.", "structure": {"origin_choice": 2, "cell": {"a": 12.407}, "sites": [["Na", "16c", 0, 0, 0], ["Ag", "48f", 0.4534, 0.125, 0.125], ["S", "32e", 0.2359, 0.2359, 0.2359]], "relaxed_in": "r²SCAN", "starting_structure": "a measured one from the Crystallography Open Database"}, "values": {"has_imaginary_modes": null, "highest_frequency_cm-1": 308, "optical_frequencies_at_gamma_cm-1": [10, 10, 10, 11, 11, 11, 33, 33, 33, 37, 37, 48, 48, 51, 51, 51, 57, 57, 57, 64, 64, 64, 72, 72, 72, 75, 75, 75, 78, 78, 78, 94, 99, 112, 112, 112, 142, 142, 148, 149, 149, 149, 153, 153, 172, 172, 172, 186, 186, 186, 221, 221, 221, 225, 225, 236, 236, 236, 236, 236, 236, 287, 289, 291, 291, 291, 292, 292, 292], "highest_longitudinal_frequency_at_gamma_cm-1": 304, "frequencies_at_zone_boundary_cm-1": {"L": [7, 7, 7, 13, 13, 13, 23, 23, 24, 24, 33, 36, 40, 40, 44, 44, 51, 51, 57, 63, 63, 66, 70, 70, 71, 71, 72, 72, 73, 76, 76, 78, 78, 87, 98, 99, 118, 118, 122, 141, 148, 148, 149, 158, 158, 160, 160, 164, 175, 175, 178, 178, 205, 205, 219, 223, 223, 228, 231, 238, 241, 241, 243, 243, 281, 281, 293, 293, 293, 293, 304, 308], "X": [9, 9, 12, 12, 15, 15, 26, 26, 29, 29, 31, 31, 40, 40, 48, 48, 49, 49, 62, 62, 67, 67, 68, 68, 71, 71, 72, 72, 73, 73, 80, 80, 84, 84, 99, 99, 126, 126, 126, 126, 147, 147, 149, 149, 162, 162, 163, 163, 176, 176, 193, 193, 204, 204, 211, 211, 222, 222, 234, 234, 242, 242, 243, 243, 278, 278, 293, 293, 295, 295, 307, 307]}, "dispersion_cm-1": {"(ζ, 0, 0)": {"ζ = 0": [0, 0, 0, 10, 10, 10, 11, 11, 11, 33, 33, 33, 37, 37, 48, 48, 51, 51, 57, 57, 57, 58, 64, 64, 64, 72, 72, 72, 75, 75, 78, 78, 78, 80, 94, 99, 112, 112, 112, 142, 142, 149, 149, 149, 149, 153, 153, 172, 172, 176, 186, 186, 221, 221, 221, 221, 225, 225, 236, 236, 236, 236, 236, 236, 287, 289, 291, 291, 291, 292, 292, 304], "ζ = 1/2*": [8, 8, 11, 13, 13, 13, 18, 18, 28, 31, 32, 32, 38, 44, 44, 46, 47, 47, 60, 63, 63, 65, 65, 68, 68, 71, 71, 71, 74, 74, 76, 80, 80, 82, 97, 99, 108, 120, 120, 140, 144, 149, 149, 152, 156, 158, 164, 168, 168, 176, 185, 185, 201, 217, 220, 224, 224, 228, 228, 235, 237, 239, 242, 242, 280, 283, 292, 292, 293, 293, 301, 306], "ζ = 1": [9, 9, 12, 12, 15, 15, 26, 26, 29, 29, 31, 31, 40, 40, 48, 48, 49, 49, 62, 62, 67, 67, 68, 68, 71, 71, 72, 72, 73, 73, 80, 80, 84, 84, 99, 99, 126, 126, 126, 126, 147, 147, 149, 149, 162, 162, 163, 163, 176, 176, 193, 193, 204, 204, 211, 211, 222, 222, 234, 234, 242, 242, 243, 243, 278, 278, 293, 293, 295, 295, 307, 307]}, "(ζ, ζ, 0)": {"ζ = 0": [0, 0, 0, 10, 10, 10, 11, 11, 11, 33, 33, 33, 37, 37, 48, 48, 51, 51, 57, 57, 57, 58, 64, 64, 64, 72, 72, 72, 75, 75, 78, 78, 78, 80, 94, 99, 112, 112, 112, 142, 142, 149, 149, 149, 149, 153, 153, 172, 172, 176, 186, 186, 221, 221, 221, 221, 225, 225, 236, 236, 236, 236, 236, 236, 287, 289, 291, 291, 291, 292, 292, 304], "ζ = 1/2*": [4, 9, 10, 11, 14, 14, 23, 23, 25, 30, 30, 33, 40, 42, 44, 46, 49, 52, 59, 64, 65, 65, 68, 68, 69, 70, 71, 72, 73, 75, 77, 79, 81, 86, 98, 99, 115, 118, 124, 140, 147, 149, 150, 153, 158, 160, 164, 166, 171, 175, 182, 188, 202, 206, 217, 218, 224, 227, 232, 236, 237, 240, 243, 247, 279, 281, 293, 293, 293, 294, 303, 307], "ζ = 1": [9, 9, 12, 12, 15, 15, 26, 26, 29, 29, 31, 31, 40, 40, 48, 48, 49, 49, 62, 62, 67, 67, 68, 68, 71, 71, 72, 72, 73, 73, 80, 80, 84, 84, 99, 99, 126, 126, 126, 126, 147, 147, 149, 149, 162, 162, 163, 163, 176, 176, 193, 193, 204, 204, 211, 211, 222, 222, 234, 234, 242, 242, 243, 243, 278, 278, 293, 293, 295, 295, 307, 307]}, "(ζ, ζ, ζ)": {"ζ = 0": [0, 0, 0, 10, 10, 10, 11, 11, 11, 33, 33, 33, 37, 37, 48, 48, 51, 51, 57, 57, 57, 58, 64, 64, 64, 72, 72, 72, 75, 75, 78, 78, 78, 80, 94, 99, 112, 112, 112, 142, 142, 149, 149, 149, 149, 153, 153, 172, 172, 176, 186, 186, 221, 221, 221, 221, 225, 225, 236, 236, 236, 236, 236, 236, 287, 289, 291, 291, 291, 292, 292, 304], "ζ = 1/4*": [8, 9, 9, 12, 12, 13, 16, 16, 29, 29, 29, 33, 41, 41, 45, 45, 50, 50, 57, 61, 61, 64, 65, 68, 68, 71, 71, 72, 74, 75, 75, 78, 78, 82, 96, 99, 114, 114, 117, 145, 146, 146, 149, 154, 154, 157, 157, 170, 170, 171, 183, 183, 213, 213, 220, 223, 226, 226, 235, 235, 235, 237, 242, 242, 282, 284, 292, 292, 292, 292, 299, 306], "ζ = 1/2": [7, 7, 7, 13, 13, 13, 23, 23, 24, 24, 33, 36, 40, 40, 44, 44, 51, 51, 57, 63, 63, 66, 70, 70, 71, 71, 72, 72, 73, 76, 76, 78, 78, 87, 98, 99, 118, 118, 122, 141, 148, 148, 149, 158, 158, 160, 160, 164, 175, 175, 178, 178, 205, 205, 219, 223, 223, 228, 231, 238, 241, 241, 243, 243, 281, 281, 293, 293, 293, 293, 304, 308]}}, "density_of_states": {"bin_width_cm-1": 20, "percent_of_modes": [9, 9, 8, 18, 6, 2, 3, 8, 6, 4, 4, 7, 4, 2, 7, 3]}, "mean_frequency_cm-1": 130, "mean_frequency_by_element_cm-1": {"Na": 147, "Ag": 72, "S": 209}, "debye_temperature_of_the_mean_frequency_K": 250, "widest_gap_cm-1": 30, "branch_groups": [{"branches": 34, "range_cm-1": [0, 88], "kinetic_energy_percent": {"Ag": 87, "S": 11}}, {"branches": 2, "range_cm-1": [94, 99], "kinetic_energy_percent": {"Ag": 96}}, {"branches": 28, "range_cm-1": [108, 248], "kinetic_energy_percent": {"S": 49, "Na": 40, "Ag": 11}}, {"branches": 8, "range_cm-1": [278, 308], "kinetic_energy_percent": {"S": 83, "Ag": 17}}], "zero_point_energy_meV_per_atom": 24.2, "vibrational_free_energy_meV_per_atom": {"50 K": 21, "100 K": 12, "200 K": -19, "298 K": -61, "600 K": -234, "1000 K": -524}, "vibrational_entropy_J_per_K_mol_atoms": {"50 K": 12.0, "100 K": 22.4, "200 K": 36.7, "298 K": 45.9, "600 K": 63.0, "1000 K": 75.6}, "isochoric_heat_capacity_J_per_K_mol_atoms": {"50 K": 11.8, "100 K": 18.1, "200 K": 22.6, "298 K": 23.8, "600 K": 24.6, "1000 K": 24.8}, "isochoric_specific_heat_at_298_K_J_per_g_K": 0.348, "mean_on_site_force_constant_N_per_m": {"Na": 31, "Ag": 62, "S": 94}, "rms_displacement_along_one_axis_at_298_K_Å": null, "rms_displacement_along_one_axis_at_0_K_Å": null}, "ground_state": {"method": "r²SCAN", "program": "dft", "energy_above_hull_meV_per_atom": 0, "magnetic_order": "none"}, "notes_on_the_results": {"notes": ["The mode of 7 cm⁻¹ at L is within the calculation's noise of zero, and so might be imaginary.", "The zone's boundary is listed only where a wave doubles the cell. The softest mode there has 99% of its kinetic energy on Ag, and moves the atoms mostly across the wavevector. Ag moves furthest.", "A mode at Γ or on the zone's boundary is too soft, beside the calculation's noise, to be sure of its frequency or that it's real, so the displacements are unsettled and may be far off, and the sums at 50 to 200 K are less sure than the rest.", "The remaining notes are on the crystal's structure and ground state.", "Learned potentials relaxed some other structures of this formula and put them higher, and DFT didn't calculate them, so one may still be lower."]}, "run_times": {"this_property": ["r²SCAN single point (24 atoms, 4×4×4 k-mesh): 23 s on 4 vCPUs (AMD EPYC).", "r²SCAN single point, 21 runs: from 26 s (24 atoms, 4×4×4 k-mesh) to 2.1 min (48 atoms, 32 k-points) on 16 vCPUs, summing to 27 min.", "r²SCAN DFPT permittivity and Born charges with their ground state (24 atoms, 4×4×4 k-mesh, further k-points of its own for the field's response): 55 s on 16 vCPUs (AMD EPYC).", "phonopy, phonon spectrum and thermal properties from given force constants (24 atoms): 4 s on 4 vCPUs (AMD EPYC).", "phonopy, phonon density of states from given force constants (24 atoms): 3 s on 4 vCPUs (AMD EPYC).", "phonopy, phonon dispersion from given force constants (24 atoms): 2 s on 4 vCPUs (AMD EPYC).", "Together these used 7.5 vCPU-hours."]}}